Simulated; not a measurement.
{"formula": "Ca4GeP4", "space_group": "P4_2/nmc", "property": "electric field gradients and quadrupole couplings", "method": {"name": "r²SCAN", "program": "dft", "known_error": "In our tests on 74 crystals, 83 quadrupole couplings of various elements lay typically 10% from the measured ones, and within 25% four times in five, though small ones can be far off."}, "notes": ["The gradients are for atoms at rest. Vzz is the tensor's principal value of largest size. A coupling is the size of eQVzz/h, for the isotope's tabulated quadrupole moment Q (Stone, IAEA, INDC(NDS)-0833, 2021)."], "caution": "Some of these results are doubtful; see the notes after them.", "values": {"sites": {"Ca": {"Vzz_1e21_V_per_m2": 1.31, "asymmetry": 0.99, "isotope": "43Ca", "quadrupole_coupling_size_MHz": 1.29, "highest_NQR_line_MHz": 0.247}, "Ge": {"Vzz_1e21_V_per_m2": 0.097, "asymmetry": 0.0, "isotope": "73Ge", "quadrupole_coupling_size_MHz": 0.462, "highest_NQR_line_MHz": 0.077}, "P": {"Vzz_1e21_V_per_m2": 8.8, "asymmetry": 0.37}}}, "structure": {"origin_choice": 2, "cell": {"a": 8.295, "c": 6.191}, "sites": [["Ca", "8g", 0.25, 0.0184, 0.5696], ["Ge", "2a", 0.75, 0.25, 0.75], ["P", "8g", 0.25, 0.517, 0.0369]], "relaxed_in": "r²SCAN", "starting_structure": "a calculated one from the Alexandria database"}, "ground_state": {"method": "r²SCAN", "program": "dft", "energy_above_hull_meV_per_atom": 26, "magnetic_order": "none"}, "notes_on_the_results": {"notes": ["Where the asymmetry is near 1, Vzz's sign and axis say little.", "The remaining notes are on the crystal's structure and ground state.", "The crystal lies 26 meV per atom above another structure of this formula, one built by analogy with a form of Ca₄SiP₄, in space group P-43n.", "In r²SCAN, a gap as narrow as this crystal's is often half the real one, or less."]}, "run_times": {"this_property": ["r²SCAN single point with electric field gradients (18 atoms, 96 k-points): 15 s on 4 vCPUs (AMD EPYC)."]}}